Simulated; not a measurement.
{"formula": "YPt2Sn", "space_group": "P6_3/mmc", "property": "phonon spectrum", "method": {"name": "harmonic phonons by finite displacements in r²SCAN", "program": "The DFT code for the forces and phonopy 4.13 for the interpolation, with our own scripts for the force constants and sums", "known_error": "In our tests on crystals that r²SCAN makes metals without moments, the entropy at 298 K was typically 2% from the measured one and at worst 13% too low (13 crystals), the highest optical frequency at Γ, without any longitudinal shift, typically 4% and at worst 14% (14), and the zone's boundary wasn't tested."}, "notes": ["The force constants are from frozen waves at 8 distinct wavevectors, on a superlattice that is at least 18 Å across.", "The electrons are smeared by 0.15 eV, which weakens any anomaly that comes from the Fermi surface.", "The sums over the modes are given whether or not the crystal survives to each temperature, and leave out anharmonicity, thermal expansion and the electrons' part.", "The k-points can move a metal's low modes far: in our tests a denser mesh raised one by half in one metal, and made a large imaginary one real in another.", "An instability that the Fermi surface causes between the calculated wavevectors could be missed, as could a weak one to a uniform strain.", "The Debye temperature is that of a Debye spectrum with the same mean frequency, and can lie far from the usual one, which rests on the sound waves.", "The dispersion's lines are in the reciprocal axes of the conventional cell, and run from Γ up to the wave that doubles the primitive cell. A point with * is interpolated, which is least sure for the lowest branches, and can make a real mode imaginary.", "The values leave out spin–orbit coupling."], "caution": "The crystal's structure or ground state is in some doubt; see the notes after the results.", "structure": {"cell": {"a": 4.526, "c": 9.097}, "sites": [["Y", "2c", "1/3", "2/3", 0.25], ["Pt", "4f", "1/3", "2/3", 0.5882], ["Sn", "2a", 0, 0, 0]], "relaxed_in": "r²SCAN", "starting_structure": "a calculated one from the Materials Project"}, "values": {"has_imaginary_modes": false, "highest_frequency_cm-1": 193, "optical_frequencies_at_gamma_cm-1": [57, 57, 88, 91, 91, 96, 98, 98, 100, 104, 110, 141, 141, 147, 147, 165, 171, 175, 175, 181, 181], "frequencies_at_zone_boundary_cm-1": {"A": [37, 37, 37, 37, 65, 65, 96, 96, 96, 96, 101, 101, 103, 103, 144, 144, 144, 144, 167, 167, 178, 178, 178, 178], "M": [63, 64, 66, 68, 71, 76, 83, 86, 88, 89, 103, 104, 104, 118, 134, 140, 141, 154, 157, 163, 182, 184, 188, 193], "L": [64, 64, 74, 74, 75, 75, 80, 80, 87, 87, 101, 101, 110, 110, 137, 137, 148, 148, 158, 158, 185, 185, 189, 189]}, "dispersion_cm-1": {"(ζ, 0, 0)": {"ζ = 0": [0, 0, 0, 57, 57, 88, 91, 91, 97, 98, 98, 100, 104, 110, 141, 141, 147, 147, 165, 171, 175, 175, 181, 181], "ζ = 1/8*": [22, 22, 44, 59, 62, 77, 88, 90, 95, 96, 97, 103, 106, 108, 140, 143, 146, 149, 161, 165, 176, 181, 182, 185], "ζ = 1/4": [41, 42, 62, 65, 71, 81, 87, 88, 92, 93, 93, 99, 102, 110, 138, 144, 149, 152, 153, 164, 178, 182, 185, 192], "ζ = 3/8*": [56, 57, 65, 68, 74, 81, 86, 86, 87, 92, 98, 103, 103, 113, 135, 142, 144, 152, 157, 163, 181, 183, 187, 193], "ζ = 1/2": [63, 64, 66, 68, 71, 76, 83, 86, 88, 89, 103, 104, 104, 118, 134, 140, 141, 154, 157, 163, 182, 184, 188, 193]}, "(ζ, ζ, 0)": {"ζ = 0": [0, 0, 0, 57, 57, 88, 91, 91, 97, 98, 98, 100, 104, 110, 141, 141, 147, 147, 165, 171, 175, 175, 181, 181], "ζ = 1/6*": [47, 47, 65, 69, 73, 80, 89, 89, 90, 93, 94, 100, 102, 105, 140, 143, 151, 152, 152, 161, 179, 182, 186, 192], "ζ = 1/4": [59, 67, 71, 73, 76, 80, 86, 88, 88, 90, 96, 102, 103, 104, 143, 144, 147, 151, 155, 155, 183, 185, 188, 191], "ζ = 1/3*": [66, 66, 79, 80, 80, 81, 81, 86, 86, 89, 90, 100, 102, 109, 147, 148, 148, 149, 149, 152, 186, 186, 187, 187], "ζ = 1/2": [63, 64, 66, 68, 71, 76, 83, 86, 88, 89, 103, 104, 104, 118, 134, 140, 141, 154, 157, 163, 182, 184, 188, 193]}, "(0, 0, ζ)": {"ζ = 0": [0, 0, 0, 57, 57, 88, 91, 91, 97, 98, 98, 100, 104, 110, 141, 141, 147, 147, 165, 171, 175, 175, 181, 181], "ζ = 1/8*": [10, 10, 18, 56, 56, 88, 91, 91, 97, 98, 98, 100, 103, 109, 141, 141, 147, 147, 165, 170, 175, 175, 180, 180], "ζ = 1/4*": [19, 19, 35, 52, 52, 84, 93, 93, 97, 98, 98, 100, 103, 108, 142, 142, 146, 146, 165, 169, 176, 176, 180, 180], "ζ = 3/8*": [29, 29, 45, 45, 51, 77, 94, 94, 97, 97, 99, 101, 102, 105, 143, 143, 145, 145, 166, 168, 177, 177, 179, 179], "ζ = 1/2": [37, 37, 37, 37, 65, 65, 96, 96, 96, 96, 101, 101, 103, 103, 144, 144, 144, 144, 167, 167, 178, 178, 178, 178]}}, "density_of_states": {"bin_width_cm-1": 10, "percent_of_modes": [0, 0, 0, 1, 2, 4, 8, 9, 14, 9, 11, 1, 0, 3, 10, 10, 2, 2, 11, 3]}, "mean_frequency_cm-1": 116, "mean_frequency_by_element_cm-1": {"Y": 145, "Pt": 93, "Sn": 136}, "debye_temperature_of_the_mean_frequency_K": 223, "widest_gap_cm-1": 16, "branch_groups": [{"branches": 14, "range_cm-1": [0, 118], "kinetic_energy_percent": {"Pt": 76, "Sn": 18}}, {"branches": 10, "range_cm-1": [134, 193], "kinetic_energy_percent": {"Y": 53, "Sn": 34, "Pt": 13}}], "zero_point_energy_meV_per_atom": 21.6, "vibrational_free_energy_meV_per_atom": {"50 K": 21, "100 K": 15, "200 K": -11, "298 K": -49, "600 K": -209, "1000 K": -482}, "vibrational_entropy_J_per_K_mol_atoms": {"50 K": 6.0, "100 K": 17.0, "200 K": 32.1, "298 K": 41.6, "600 K": 58.8, "1000 K": 71.5}, "isochoric_heat_capacity_J_per_K_mol_atoms": {"50 K": 11.5, "100 K": 19.6, "200 K": 23.4, "298 K": 24.2, "600 K": 24.8, "1000 K": 24.9}, "isochoric_specific_heat_at_298_K_J_per_g_K": 0.162, "mean_on_site_force_constant_N_per_m": {"Y": 115, "Pt": 110, "Sn": 146}, "rms_displacement_along_one_axis_at_298_K_Å": {"Y": 0.075, "Pt": 0.079, "Sn": 0.08}, "rms_displacement_along_one_axis_at_0_K_Å": {"Y": 0.038, "Pt": 0.032, "Sn": 0.036}, "rms_displacement_by_axis_at_298_K_Å": {"Y": {"c": 0.071, "perpendicular to c": 0.078}, "Pt": {"c": 0.081, "perpendicular to c": 0.078}, "Sn": {"c": 0.097, "perpendicular to c": 0.07}}}, "ground_state": {"method": "r²SCAN", "program": "dft", "energy_above_hull_meV_per_atom": 0, "magnetic_order": "none"}, "notes_on_the_results": {"notes": ["The zone's boundary is listed only where a wave doubles the cell. The softest mode there has 70% of its kinetic energy on Pt, 19% on Sn and 11% on Y, and moves the atoms mostly perpendicular to c.", "The remaining notes are on the crystal's structure and ground state.", "Learned potentials relaxed some other structures of this formula and put them higher, and DFT didn't calculate them, so one may still be lower."]}, "run_times": {"this_property": ["r²SCAN single point (8 atoms, 864 k-points): 16 s on 4 vCPUs (AMD EPYC).", "r²SCAN single point, 33 runs: from 17 s (8 atoms, 864 k-points) to 3.3 min (32 atoms, 216 k-points) on 16 vCPUs (AMD EPYC), summing to 57 min.", "phonopy, phonon spectrum and thermal properties from given force constants (8 atoms): 2 s on 4 vCPUs (AMD EPYC).", "phonopy, phonon density of states from given force constants (8 atoms): 2 s on 4 vCPUs (AMD EPYC).", "phonopy, phonon dispersion from given force constants (8 atoms): 2 s on 4 vCPUs (AMD EPYC).", "Together these used 15 vCPU-hours."]}}